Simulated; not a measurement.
{"formula": "LaRhCuAl5", "space_group": "Imm2", "property": "orbital make-up of the electronic states", "method": {"name": "r²SCAN, with Löwdin's projections of the states", "program": "our DFT code", "known_error": "In our tests on 61 crystals, our DFT code and VASP agreed within 0.05 eV on a centre and 1 point on a share nine times in ten, but another choice of orbitals often changes a share by 10 to 60% of itself, and typically moves a centre by 0.1 eV, or by 0.3 for an early metal's d and 0.7 for a metal's p."}, "notes": ["Our DFT code projects the states on free atoms' orbitals, made orthogonal by Löwdin's method, and our own script averages over energy, so counts and shares are approximate.", "A shell's centre is the mean energy of the middle 80% of its filled states, over all its element's atoms, and its marks are the means around their 10% and 90% points. Its count includes its share of the bonds, so a formally empty shell has one too.", "Energies are from the Fermi level, and states are counted down to −12 eV, or −17 for La 5d and Al 3p. A shell may have gaps between its marks, so its centre is a mean and needn't be a level. Weight in a distant band can pull a mark far out, and the centre too.", "Densities of states are of both spins, and are converged to about 5%, except beside narrow peaks and in dips. Those at the Fermi level are averaged over about 0.1 eV, so beside a steep edge they take in its tail.", "The rest of the states lies in shells that aren't named, such as most elements' outer s, or in no orbital, as between the atoms. Most metals' empty p shells aren't projected on, so their neighbours' counts and shares take in part of that weight.", "The d shell of La is wide enough to take in part of the neighbours' states, so its weight in the filled states and at the Fermi level can be too high.", "The f shell of La is empty in the free atom, so its count is mixed in from other states, and its weight in the filled states and at the Fermi level depends much on the projection."], "values": {"filled_shells": {"La 5d": {"electrons_per_atom": 2.2, "centre_eV": -2.39, "lower_mark_eV": -6.0, "upper_mark_eV": -0.5}, "La 4f": {"electrons_per_atom": 0.2, "centre_eV": -1.62, "lower_mark_eV": -4.5, "upper_mark_eV": -0.2}, "Rh 4d": {"electrons_per_atom": 8.5, "centre_eV": -3.22, "lower_mark_eV": -4.8, "upper_mark_eV": -1.4}, "Cu 3d": {"electrons_per_atom": 9.7, "centre_eV": -4.14, "lower_mark_eV": -4.9, "upper_mark_eV": -3.1}, "Al 3p": {"electrons_per_atom": 2.1, "centre_eV": -3.51, "lower_mark_eV": -7.5, "upper_mark_eV": -0.8}}, "states_at_the_fermi_level_per_eV_per_atom": 0.32, "mean_states_per_eV_per_atom_in_ranges_from_the_fermi_level": {"−1.5 to 0 eV": 0.41, "−0.3 to 0 eV": 0.3, "0 to 0.3 eV": 0.36, "0 to 1.5 eV": 0.32}, "shares_at_the_fermi_level_percent": {"Al 3p": 45, "La 5d": 21, "Rh 4d": 13, "La 4f": 4, "Cu 3d": 3, "the rest": 14}, "states_at_the_fermi_level_per_eV_per_atom_of_its_element": {"La 5d": 0.53, "La 4f": 0.091, "Rh 4d": 0.34, "Cu 3d": 0.08, "Al 3p": 0.23}}, "structure": {"cell": {"a": 4.067, "b": 7.17, "c": 9.832}, "sites": [["La", "2a", 0, 0, 0], ["Rh", "2b", 0, 0.5, 0.2287], ["Cu", "2b", 0, 0.5, 0.7496], ["Al", "2b", 0, 0.5, 0.9885], ["Al", "4d", 0, 0.1866, 0.6503], ["Al", "4d", 0, 0.1897, 0.3398]], "relaxed_in": "r²SCAN", "starting_structure": "a calculated one from the Open Quantum Materials Database"}, "ground_state": {"method": "r²SCAN", "program": "our DFT code", "energy_above_hull_meV_per_atom": 10, "magnetic_order": "none"}, "notes_on_the_results": {"notes": ["Within 1.5 eV of the Fermi level the density of states, per eV and atom and averaged over about 0.1 eV, is highest (0.58) at −1.35 eV. Within 1.5 eV of the Fermi level it is lowest (0.25) at +1.00 eV."]}, "run_times": {"this_property": ["Our DFT code, r²SCAN single point with density of states (8 atoms, 10×10×10 k-mesh, 19×19×19 k-mesh for the density of states): 69 s on 16 vCPUs (AMD EPYC)."]}}